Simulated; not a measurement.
{"formula": "Li2SrCaBr6", "space_group": "R3", "property": "Bader charges", "method": {"name": "r²SCAN+rVV10, with Bader's analysis of the density", "program": "our DFT code", "known_error": "In our tests on over 100 crystals, our DFT code's and VASP's mean charges of an element differed by 0.01 e in the median, and by about 0.3 e at most, in perchlorates, where our DFT code's match a calculation with all the electrons."}, "notes": ["A Bader charge is not an oxidation state: in a salt it's usually smaller, and in an alloy it also counts how the atoms share the space.", "Our own script averages the atoms' charges, and gives any maximum of the density on a bond between two like atoms of a non-metal or metalloid to those atoms.", "The remaining notes are on the crystal's structure and ground state.", "The gap of a halide in r²SCAN+rVV10 is typically 25 to 35% too narrow, by our tests."], "structure": {"cell": {"a": 7.143, "c": 19.249}, "sites": [["Li", "3a", 0, 0, 0], ["Li", "3a", 0, 0, 0.4961], ["Sr", "3a", 0, 0, 0.1996], ["Ca", "3a", 0, 0, 0.6939], ["Br", "9b", 0.0034, 0.3655, 0.7582], ["Br", "9b", 0.0069, 0.6171, 0.2604]], "relaxed_in": "r²SCAN+rVV10", "starting_structure": "a calculated one from the Alexandria database"}, "values": {"mean_charges_e": {"Li": 0.91, "Sr": 1.6, "Ca": 1.57, "Br": -0.83}, "mean_basin_volumes_Å3": {"Li": 4.0, "Sr": 19.8, "Ca": 14.1, "Br": 40.1}}, "ground_state": {"method": "r²SCAN+rVV10", "program": "our DFT code", "energy_above_hull_meV_per_atom": 34, "magnetic_order": "none"}, "run_times": {"this_property": ["Our DFT code, r²SCAN+rVV10 single point with Bader charges (10 atoms, 162 k-points): 44 s on 4 vCPUs (Intel Xeon)."]}}